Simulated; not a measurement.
{"material": "amorphous SiO₂/largely crystalline HfO₂ with an oxide layer of 50% Sc and 50% V", "family": "dipole layers between amorphous silica and largely crystalline hafnia", "design": {"dopant": "Sc", "codopant": "V", "share": 50}, "added_cations_1e14_per_cm2": {"Sc": 3.63, "V": 3.63}, "method": "Learned potentials made this structure. NEP89 quenched the two films, and PET-MAD relaxed them, and then, with every mass set to 25 u, melted the middle of the stack at 5000 K, held it at 3200 K for 4.5 ps, cooled it to 1400 K in 9 ps and then to 100 K, and relaxed it. r²SCAN at 500 eV (PAW, Γ point, dipole correction) then relaxed it for up to 12 steps, towards 0.12 eV/Å. Atoms tagged 0 stayed where the potentials put them, and those tagged 2 moved as one body. The undoped stacks' and crystalline oxides' values were calculated beforehand in the DFT code, with the same PAW files. A threshold shift is the vacuum step of a blank, which is the same stack with a layer of HfO₂, less this stack's.", "check_against_measurements": "This method missed its check: for six elements, differences between mean shifts were 0.32 V off, where 0.25 was allowed and predicting no change gives 0.44. That supports a large change's direction, and not its size. The other quantities are unchecked. Measured with Sc alone, in other stacks: −0.05 V for a whole film of its oxide, with fixed charge taken out (Adachi et al., ECS Transactions 11(4), 157, 2007). No measured shift was compared for V.", "limits": "There is no silicon channel, gate metal or fixed charge, and the layer was put at the interface by hand. The potentials have no explicit long-range electrostatics. PET-MAD's energies favour large dipoles more than r²SCAN's do, so it probably exaggerates differences between layers. The slab's free faces can set its gap. The melt's height is fixed by an assumed volume for each oxide, which the added thickness mostly repeats.", "note": "This is one small glass. Its step scatters from glass to glass by 0.6 to 1.2 V, depending on the layer, so only the mean of many is a prediction. A state's shares are as the DFT code divides it among the atoms, and another division would give other shares.", "zero_of_the_shifts": "The blank only adds HfO₂ to HfO₂, which should shift nothing, yet its vacuum step lies 0.26 ± 0.05 V from that of the stack with no layer, for an unknown cause. So the zero of these shifts is unsure by about that much, and those from the blank were mostly more negative than the measured ones. This layer's mean shift is negative from the blank and positive from the stack with no layer, so the calculation doesn't show which way it moves a threshold.", "threshold_shift_of_all_cells_V": {"mean": -0.174, "standard_error": 0.071, "cells": 126, "mean_from_the_stack_with_no_layer": 0.092}, "r2SCAN": {"vacuum_step_hafnia_less_silica_eV": -1.707, "slab_gap_eV": 2.488, "highest_filled_state_shares": {"O": 0.92, "Si": 0.0, "Hf": 0.03, "Sc": 0.03, "V": 0.01}, "lowest_empty_state_shares": {"O": 0.22, "Si": 0.0, "Hf": 0.02, "Sc": 0.01, "V": 0.75}, "threshold_shift_V": 0.311, "largest_force_left_eV_per_angstrom": 0.087, "dopants": {"Sc": {"effective_coordination_number": 4.92, "oxygen_bond_angstrom": 2.065, "share_of_its_oxygens_on_Si": 0.12, "share_of_its_oxygens_on_Hf": 0.5}, "V": {"effective_coordination_number": 3.71, "oxygen_bond_angstrom": 1.722, "share_of_its_oxygens_on_Si": 0.14, "share_of_its_oxygens_on_Hf": 0.29}}, "Si_O_Si_bridges": 46, "oxygens_on_one_Si": 4, "O_O_bonds": 0}, "structure_from_the_learned_potentials": {"cell_angstrom": [10.5, 10.5, 29.0], "elements": "O O Si O Si O O O O O Si Si O O O O O O O Si O O Si O O O O O Si O O O O Si O Si O Si O O Si O O O Si O O O Si O Si Si Si Si Si O O O O O O O O O Si Si Si Si O Si O Si O O O Hf O O O O O O O Hf Hf O O O O O Hf Hf O O O O O O Hf Hf O O Hf O Hf O O Hf Hf O Hf Hf O O Hf O Hf O O Hf O O O O O O Hf O Hf O O Hf O O O Hf O Hf Hf O O Hf Hf O Sc O O V V Sc V O O O O V O O Sc Sc O O O O O O O O", "tags": "111011001000011111000100110010101011101010011011010000000011000001111111212212121112222111212211112111111221122112221222212122221122111211222112111111111111111111111111", "positions_angstrom": [[2.756, 3.616, 11.614], [10.251, 4.623, 9.354], [2.252, 0.336, 9.297], [2.556, 7.418, 8.528], [0.342, 1.375, 11.358], [7.578, 1.571, 13.409], [2.048, 0.667, 7.701], [3.734, 3.728, 5.767], [1.372, 9.543, 9.692], [0.396, 8.59, 7.483], [4.088, 7.032, 8.177], [5.14, 9.681, 6.648], [4.251, 5.845, 7.09], [2.863, 1.582, 13.26], [4.836, 0.227, 11.894], [7.492, 3.965, 12.226], [0.188, 7.259, 9.684], [0.916, 5.55, 11.504], [7.866, 5.01, 7.378], [4.957, 4.532, 6.452], [5.914, 10.472, 7.85], [8.244, 10.494, 9.1], [1.022, 4.642, 8.341], [4.654, 8.32, 7.388], [7.084, 1.8, 10.742], [6.211, 9.221, 10.042], [7.579, 8.41, 7.679], [7.849, 2.363, 8.118], [2.075, 3.03, 12.941], [9.134, 9.117, 5.606], [5.759, 2.219, 18.385], [1.551, 3.405, 7.429], [7.083, 4.408, 9.719], [1.189, 8.236, 8.831], [8.881, 7.732, 14.898], [10.244, 5.894, 10.422], [4.373, 8.293, 11.404], [7.139, 3.821, 8.198], [3.548, 5.966, 11.497], [9.204, 5.132, 5.235], [2.368, 5.034, 10.972], [6.347, 9.361, 5.573], [3.873, 10.435, 5.975], [2.291, 4.933, 9.343], [4.789, 9.684, 10.695], [7.524, 7.031, 5.492], [6.221, 6.194, 11.597], [1.656, 1.422, 10.334], [2.306, 0.413, 6.117], [3.785, 10.36, 9.601], [7.704, 5.474, 5.83], [7.001, 9.549, 8.673], [0.225, 5.644, 5.623], [2.143, 3.384, 5.887], [7.676, 8.526, 6.053], [5.615, 3.677, 7.668], [6.231, 4.824, 5.423], [2.024, 1.841, 5.384], [4.993, 6.657, 9.426], [9.623, 1.796, 10.339], [0.423, 7.21, 5.167], [0.58, 5.734, 7.216], [1.295, 9.807, 5.451], [1.266, 4.502, 5.058], [0.193, 8.676, 5.892], [4.828, 6.789, 11.03], [7.384, 5.156, 11.122], [8.219, 1.537, 9.57], [8.776, 5.981, 11.062], [6.879, 2.474, 12.222], [5.324, 2.546, 12.706], [4.452, 1.228, 13.09], [9.216, 6.822, 22.107], [2.124, 2.858, 18.135], [7.467, 9.575, 23.881], [5.719, 8.286, 23.501], [0.633, 7.272, 16.594], [2.221, 4.302, 21.917], [2.181, 5.466, 18.406], [3.97, 1.892, 23.94], [5.7, 7.725, 18.455], [3.758, 6.553, 16.585], [0.444, 2.873, 19.924], [9.223, 3.044, 23.505], [0.468, 0.458, 22.407], [5.724, 4.294, 21.92], [0.472, 1.892, 23.934], [4.302, 9.405, 16.555], [4.188, 0.119, 19.963], [9.205, 2.674, 18.123], [9.217, 8.287, 23.5], [9.303, 9.351, 19.784], [3.964, 9.576, 23.875], [7.468, 7.135, 23.928], [3.886, 2.907, 19.922], [2.144, 0.255, 18.302], [2.39, 8.044, 18.272], [7.568, 8.163, 20.112], [7.468, 5.703, 22.401], [7.627, 1.492, 18.392], [0.435, 0.211, 20.248], [0.566, 2.567, 12.508], [5.707, 9.129, 19.918], [3.792, 1.997, 16.416], [2.244, 9.397, 19.805], [3.966, 7.137, 23.927], [3.968, 4.332, 23.873], [2.144, 4.061, 19.838], [0.459, 1.518, 18.267], [0.464, 9.578, 23.872], [3.967, 5.706, 22.401], [7.578, 6.728, 18.613], [7.352, 5.43, 20.172], [7.472, 1.89, 23.942], [3.969, 0.458, 22.413], [0.47, 4.333, 23.868], [3.915, 6.683, 18.747], [5.722, 9.545, 21.922], [2.219, 6.825, 22.103], [5.723, 3.041, 23.508], [2.221, 1.573, 22.119], [9.43, 0.054, 18.072], [5.718, 6.819, 22.111], [0.534, 8.183, 19.994], [2.216, 9.548, 21.917], [9.221, 4.298, 21.918], [2.221, 3.044, 23.503], [5.722, 1.569, 22.126], [3.79, 1.572, 18.31], [9.149, 0.039, 14.976], [9.219, 1.573, 22.121], [7.47, 0.456, 22.414], [0.464, 5.409, 20.309], [3.934, 8.123, 20.248], [5.133, 4.618, 15.301], [2.217, 8.289, 23.496], [1.035, 9.598, 15.504], [5.692, 3.897, 19.748], [0.468, 5.708, 22.395], [7.473, 4.331, 23.876], [9.212, 9.548, 21.921], [9.25, 4.027, 19.775], [0.497, 6.703, 18.552], [0.469, 7.137, 23.923], [9.834, 8.87, 16.379], [7.18, 1.156, 16.298], [0.204, 0.149, 12.38], [5.329, 5.862, 16.242], [4.792, 9.245, 14.986], [2.357, 8.236, 16.185], [7.533, 0.492, 14.802], [4.934, 0.493, 14.441], [4.014, 5.383, 20.301], [5.452, 5.166, 18.095], [7.606, 8.892, 16.802], [7.361, 7.849, 15.546], [3.414, 8.647, 14.326], [7.389, 0.157, 19.952], [2.291, 3.101, 16.068], [0.542, 0.597, 14.362], [7.186, 6.293, 16.541], [6.763, 9.415, 14.469], [0.75, 1.798, 16.142], [9.275, 7.93, 18.272], [7.515, 2.914, 19.966], [9.288, 5.458, 18.371], [2.07, 3.884, 14.264], [5.61, 7.421, 15.062]]}, "structure_after_r2SCAN": {"cell_angstrom": [10.5, 10.5, 29.0], "elements": "O O Si O Si O O O O O Si Si O O O O O O O Si O O Si O O O O O Si O O O O Si O Si O Si O O Si O O O Si O O O Si O Si Si Si Si Si O O O O O O O O O Si Si Si Si O Si O Si O O O Hf O O O O O O O Hf Hf O O O O O Hf Hf O O O O O O Hf Hf O O Hf O Hf O O Hf Hf O Hf Hf O O Hf O Hf O O Hf O O O O O O Hf O Hf O O Hf O O O Hf O Hf Hf O O Hf Hf O Sc O O V V Sc V O O O O V O O Sc Sc O O O O O O O O", "tags": "111011001000011111000100110010101011101010011011010000000011000001111111212212121112222111212211112111111221122112221222212122221122111211222112111111111111111111111111", "positions_angstrom": [[2.815, 3.588, 11.534], [10.264, 4.609, 9.365], [2.268, 0.306, 9.266], [2.556, 7.418, 8.528], [0.407, 1.371, 11.266], [7.76, 1.504, 13.267], [2.048, 0.667, 7.701], [3.734, 3.728, 5.767], [1.349, 9.55, 9.689], [0.396, 8.59, 7.483], [4.088, 7.032, 8.177], [5.14, 9.681, 6.648], [4.251, 5.845, 7.09], [2.916, 1.603, 13.288], [4.716, 0.313, 11.708], [7.529, 3.956, 12.214], [0.207, 7.244, 9.691], [0.955, 5.52, 11.497], [7.866, 5.01, 7.378], [4.957, 4.532, 6.452], [5.914, 10.472, 7.85], [8.253, 10.485, 9.088], [1.022, 4.642, 8.341], [4.654, 8.32, 7.388], [7.109, 1.807, 10.701], [6.224, 9.212, 10.038], [7.579, 8.41, 7.679], [7.849, 2.363, 8.118], [2.118, 3.045, 12.869], [9.134, 9.117, 5.606], [6.068, 2.03, 18.088], [1.551, 3.405, 7.429], [7.095, 4.42, 9.714], [1.189, 8.236, 8.831], [9.13, 7.583, 14.505], [10.271, 5.881, 10.432], [4.404, 8.29, 11.394], [7.139, 3.821, 8.198], [3.573, 5.958, 11.497], [9.204, 5.132, 5.235], [2.407, 5.026, 10.943], [6.347, 9.361, 5.573], [3.873, 10.435, 5.975], [2.305, 4.948, 9.319], [4.772, 9.659, 10.623], [7.524, 7.031, 5.492], [6.248, 6.19, 11.588], [1.729, 1.446, 10.267], [2.306, 0.413, 6.117], [3.775, 10.235, 9.479], [7.704, 5.474, 5.83], [7.001, 9.549, 8.673], [0.225, 5.644, 5.623], [2.143, 3.384, 5.887], [7.676, 8.526, 6.053], [5.615, 3.677, 7.668], [6.231, 4.824, 5.423], [2.024, 1.841, 5.384], [4.997, 6.657, 9.423], [9.664, 1.79, 10.287], [0.423, 7.21, 5.167], [0.58, 5.734, 7.216], [1.295, 9.807, 5.451], [1.266, 4.502, 5.058], [0.193, 8.676, 5.892], [4.853, 6.781, 11.027], [7.412, 5.15, 11.118], [8.244, 1.53, 9.542], [8.806, 5.972, 11.079], [6.953, 2.452, 12.194], [5.418, 2.488, 12.732], [4.496, 1.192, 13.024], [9.529, 6.617, 21.752], [2.415, 2.634, 17.842], [7.779, 9.37, 23.526], [6.032, 8.081, 23.146], [0.878, 7.034, 16.238], [2.534, 4.097, 21.563], [2.482, 5.244, 18.034], [4.283, 1.687, 23.585], [6.005, 7.512, 18.093], [4.072, 6.303, 16.223], [0.748, 2.675, 19.623], [9.536, 2.838, 23.15], [0.781, 0.253, 22.052], [6.037, 4.089, 21.566], [0.785, 1.687, 23.579], [4.557, 9.134, 16.266], [4.509, -0.092, 19.616], [9.514, 2.467, 17.811], [9.53, 8.082, 23.145], [9.602, 9.134, 19.437], [4.277, 9.371, 23.52], [7.781, 6.93, 23.573], [4.191, 2.71, 19.6], [2.464, 0.051, 17.97], [2.668, 7.813, 17.906], [7.867, 7.947, 19.756], [7.781, 5.498, 22.046], [7.934, 1.294, 18.1], [0.74, 0.005, 19.892], [0.63, 2.537, 12.441], [6.009, 8.905, 19.572], [4.108, 1.894, 16.119], [2.552, 9.175, 19.439], [4.278, 6.932, 23.572], [4.281, 4.127, 23.518], [2.452, 3.865, 19.496], [0.759, 1.303, 17.983], [0.777, 9.373, 23.517], [4.28, 5.5, 22.046], [7.882, 6.521, 18.254], [7.657, 5.227, 19.82], [7.785, 1.685, 23.587], [4.282, 0.253, 22.058], [0.783, 4.128, 23.514], [4.219, 6.47, 18.371], [6.035, 9.34, 21.568], [2.532, 6.62, 21.748], [6.036, 2.836, 23.153], [2.534, 1.368, 21.764], [9.719, -0.153, 17.746], [6.031, 6.614, 21.756], [0.84, 7.979, 19.642], [2.529, 9.343, 21.562], [9.534, 4.092, 21.563], [2.534, 2.839, 23.148], [6.034, 1.364, 21.771], [4.1, 1.38, 17.99], [9.432, -0.105, 14.73], [9.532, 1.368, 21.766], [7.783, 0.25, 22.059], [0.774, 5.216, 19.953], [4.234, 7.909, 19.875], [5.524, 4.428, 14.922], [2.53, 8.084, 23.142], [1.321, 9.385, 15.247], [6.003, 3.697, 19.407], [0.78, 5.502, 22.041], [7.786, 4.126, 23.521], [9.525, 9.343, 21.566], [9.553, 3.826, 19.431], [0.794, 6.495, 18.202], [0.782, 6.932, 23.568], [10.101, 8.656, 16.041], [7.403, 0.917, 16.065], [0.344, 0.095, 12.221], [5.667, 5.657, 15.886], [5.02, 9.03, 14.689], [2.606, 7.939, 15.812], [7.813, 0.321, 14.56], [5.014, 0.278, 14.234], [4.324, 5.187, 19.94], [5.776, 4.96, 17.736], [7.886, 8.698, 16.463], [7.628, 7.679, 15.19], [3.659, 8.378, 14.031], [7.706, -0.054, 19.639], [2.556, 2.956, 15.819], [0.858, 0.442, 14.16], [7.505, 6.112, 16.18], [6.994, 9.302, 14.156], [1.051, 1.618, 15.879], [9.572, 7.724, 17.924], [7.828, 2.712, 19.659], [9.585, 5.251, 18.023], [2.152, 3.959, 14.147], [5.9, 7.225, 14.702]]}, "run_times": ["melt and quench of 2 cells with the learned potential PET-MAD, 64 runs (168 atoms): 1,994 to 5,073 s each on 4 vCPUs (AMD EPYC, Intel Xeon).", "r²SCAN relaxation, 128 runs (168 atoms): 128 to 999 s each on 16 vCPUs (AMD EPYC, Intel Xeon).", "HSE06 single point, 4 runs (168 atoms): 721 to 1,553 s each on 16 vCPUs (AMD EPYC, Intel Xeon)."]}